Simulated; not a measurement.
{"formula": "La3As2O7Br", "space_group": "P4_2/mnm", "property": "relaxed structure and formation energy", "method": {"name": "r²SCAN", "program": "dft", "known_error": "On oxides and halides in our tests, it missed measured formation enthalpies by 0.07 eV per atom and volumes by 1% on average. Its competing phases and elements may have used any of our builds. Put on one zero, their energies agreed within 0.13 meV per atom in nine of ten, but about one magnetic run in fifty ended in another state."}, "notes": ["A learned potential took the relaxation's first steps, and DFT finished it. No distortion of lower symmetry was looked for, except any that an order of spins or orbitals brings, so the crystal may be unstable against one.", "The hull is built from a list of measured and predicted phases of these elements, in the same method. Most of those were relaxed by a learned potential and then loosely by DFT, which in a few left the potential's cell as it was.", "A label such as La1 counts that element's sites, in the structure's order.", "Our list of phases has no other structure of this formula, so none was compared.", "The gap in r²SCAN is typically 20 to 30% too narrow, by our tests."], "structure": {"cell": {"a": 13.087, "c": 5.601}, "sites": [["La", "4f", 0.239, 0.239, 0], ["La", "8i", 0.0459, 0.6375, 0], ["As", "8i", 0.2867, 0.5288, 0], ["O", "4d", 0, 0.5, 0.25], ["O", "8i", 0.207, 0.4205, 0], ["O", "16k", 0.0931, 0.2806, 0.2645], ["Br", "4g", 0.1467, 0.8533, 0]], "relaxed_in": "r²SCAN", "before_relaxation": {"source": "a calculated one from the Materials Project", "space_group": "P4_2/mnm", "cell": {"a": 13.174, "c": 5.673}, "sites": [["La", "4f", 0.2375, 0.2375, 0], ["La", "8i", 0.0467, 0.6371, 0], ["As", "8i", 0.2889, 0.5273, 0], ["O", "4d", 0, 0.5, 0.25], ["O", "8i", 0.2078, 0.4182, 0], ["O", "16k", 0.0924, 0.2798, 0.2634], ["Br", "4g", 0.1472, 0.8528, 0]]}}, "values": {"formation_energy_eV_per_atom": -2.829, "energy_above_hull_meV_per_atom": 0, "cohesive_energy_eV_per_atom": 5.81, "band_gap_eV": 3.5, "gap_is_direct": true, "least_direct_gap_eV": 3.5, "density_g_per_cm3": 5.25, "volume_Å3_per_atom": 18.45, "magnetic_order": "none", "dimensions_of_bonding": 3, "is_polar": false, "nearest_neighbours_Å": {"As–O": 1.76, "La–O": 2.36, "La–Br": 3.12}, "neighbours": {"La1": "6 O (2 at 2.41 and 4 at 2.48 Å) and 2 Br at 3.51 Å", "La2": "8 O at 2.36 to 2.98 Å and 1 Br at 3.12 Å [1 more O at 3.40 Å]", "As": "3 O (1 at 1.76 and 2 at 1.80 Å) [AsO₃ trigonal pyramid]", "O1": "4 La at 2.36 Å", "O2": "1 As at 1.76 Å and 3 La (1 at 2.41 and 2 at 2.98 Å)", "O3": "1 As at 1.80 Å and 3 La (1 at 2.48, 1 at 2.58 and 1 at 2.69 Å)", "Br": "4 La (2 at 3.12 and 2 at 3.51 Å, the nearest two 140° apart)"}, "shortest_distances_of_other_pairs_Å": {"La–As": 3.46, "La–La": 3.79}, "lowest_mixture_of_other_formulas": [{"formula": "LaAsO3", "space_group": "P2_1/c", "share_of_atoms": 0.769, "formation_energy_eV_per_atom": -2.667, "structure_is_from": "Alexandria"}, {"formula": "LaOBr", "space_group": "P4/nmm", "share_of_atoms": 0.231, "formation_energy_eV_per_atom": -3.295, "structure_is_from": "the Materials Project"}], "energy_above_that_mixture_meV_per_atom": -17}, "notes_on_the_results": {"notes": ["Through its 6 O and 2 Br, La1 shares faces with 4 La, edges with 2 La, and corners with 2 La and 6 As. Through its 8 O and 1 Br, La2 shares faces with 2 La, edges with 6 La and 3 As, and corners with 3 La. Through its 3 O, As shares edges with 3 La, and corners with 3 La.", "The formation energy is relative to double hcp La, black As (not its usual form), O₂ molecules and solid Br₂.", "The relaxed crystal is itself among the listed phases, one from the Materials Project, and the Materials Project or the COD lists a sample in its space group.", "No moments survive from a start with parallel spins.", "The band gap is direct, at Γ."]}, "run_times": {"relaxation_and_ground_state": ["The learned potential PET-MAD, first guess at the structure, which DFT may not use (52 atoms): 14 s on 4 vCPUs (AMD EPYC).", "r²SCAN single point, 2 runs (52 atoms): 12 s (12 k-points, spin-polarised) and 21 s (63 k-points) on 16 vCPUs (AMD EPYC).", "r²SCAN relaxation (52 atoms, 12 k-points, 6 steps): 21 s on 16 vCPUs (AMD EPYC).", "r²SCAN single point with band energies, 2 runs (52 atoms, 12 k-points): 15 s (bands at 3 k-points) and 43 s (bands at 33 k-points) on 16 vCPUs (AMD EPYC).", "Together these used 31 vCPU-minutes."]}}